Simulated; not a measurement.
{"formula": "Rb2TlAs", "space_group": "P2_1/m", "property": "band gap", "method": {"name": "HSE06, without phonons or spin–orbit coupling, but for the values that name the coupling", "program": "dft", "known_error": "In our tests on 27 semiconductors to which it gave under 1 eV, HSE06 missed the measured gap by 0.2 eV on average."}, "notes": ["HSE06's band edges were sought on its k-mesh, at points where the ground state's bands lie at or near their edges, and where its own levels pointed to a narrower gap. So a place that symmetry doesn't fix is usually taken from those bands, and is only rough.", "The change that spin–orbit coupling makes to the gap is from HSE06 made self-consistent with it.", "Coordinates of k are in the reciprocal axes of the conventional cell."], "values": {"band_gap_eV": 0.93, "gap_type": "direct", "valence_top_at": "near k = (0.32, 0, −0.08)", "conduction_bottom_at": "near k = (0.32, 0, −0.08)", "least_direct_gap_eV": 0.93, "band_gap_with_spin_orbit_eV": 0.93, "least_direct_gap_with_spin_orbit_eV": 0.93}, "structure": {"cell": {"a": 7.217, "b": 4.426, "c": 10.203, "beta": 108.54}, "sites": [["Rb", "2e", 0.2031, 0.25, 0.4183], ["Rb", "2e", 0.7427, 0.25, 0.9331], ["Tl", "2e", 0.6478, 0.25, 0.2761], ["As", "2e", 0.1522, 0.25, 0.7831]], "relaxed_in": "r²SCAN+rVV10", "starting_structure": "a calculated one from the Alexandria database"}, "ground_state": {"method": "r²SCAN+rVV10", "program": "dft", "energy_above_hull_meV_per_atom": 0, "band_gap_eV": 0.68, "band_gap_with_spin_orbit_eV": 0.68, "magnetic_order": "none"}, "run_times": {"this_property": ["HSE06 single point with band energies, 2 runs (8 atoms): 17 s (12 k-points, bands at 2 k-points) and 25 s (50 k-points, bands at 9 k-points) on 16 vCPUs.", "HSE06+SOC single point with band energies (8 atoms, 12 k-points, bands at 2 k-points): 47 s on 16 vCPUs (AMD EPYC).", "Together these used 24 vCPU-minutes."]}}